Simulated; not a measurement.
{"formula": "Fr4AmO5", "space_group": "C2", "property": "band gap", "method": {"name": "HSE06, without phonons or spin–orbit coupling", "program": "our DFT code", "known_error": "We have no test on such magnets, and in our tests on four magnetic dioxides of actinides HSE06 missed the measured gap by 0.3 eV on average."}, "notes": ["Whether the gap is direct is judged in the zone of the magnetic cell, which is twice as large as the crystal's primitive cell and folds its bands.", "With americium this gap may depend on the code: in our one test, of its diiodide, VASP's was 0.4 eV narrower than our DFT code's.", "Spin–orbit coupling, which is left out, splits a partly filled f shell, and may change this gap markedly.", "The remaining notes are on the crystal's structure and ground state.", "Nearly all the compounds of Am and Fr from which the hull is built are copies of like elements' compounds, so a missing competing phase is likelier than usual.", "A partly filled 5f shell has several states in r²SCAN, and a calculation can end in one that is up to 0.1 eV per atom above the lowest, with another gap and another ranking of the magnetic orders. An order of the 5f electrons can distort a crystal far more here than it really does: in our tests it strained a cubic one by 3.5%. In our tests against measurement, r²SCAN bound trivalent americium too weakly, by about 0.8 eV for each Am atom, and tetravalent by 0.4. So it can make americium divalent where it really isn't.", "The ground state's moments on americium are the spins alone, without the orbital moments that spin–orbit coupling brings. In trivalent americium, the usual kind, the orbital moment cancels the spin, so americium may really have no moment.", "r²SCAN puts the filled 5f levels of americium too high and the empty ones too low, so the real gap may be much wider than r²SCAN's, as it was by 1.5 to 2 eV in our tests of three dioxides.", "r²SCAN can choose the wrong magnetic order, or give one to a crystal that really has none."], "caution": "The crystal's structure or ground state is in some doubt; see the notes after the results.", "values": {"band_gap_eV": 2.18, "gap_type": "direct", "least_direct_gap_eV": 2.18, "band_gap_with_spin_orbit_eV": null}, "structure": {"cell": {"a": 12.85, "b": 6.18, "c": 9.096, "beta": 134.14}, "sites": [["Fr", "4c", 0.0958, 0, 0.7994], ["Fr", "4c", 0.2027, 0.5139, 0.6041], ["Am", "2a", 0, 0.482, 0], ["O", "2a", 0, 0.1458, 0], ["O", "4c", 0.0723, 0.4876, 0.8685], ["O", "4c", 0.2057, 0.5393, 0.2778]], "relaxed_in": "r²SCAN", "starting_structure": "a guess, made by putting other elements into another crystal's structure, with its cell estimated from like compounds, by learned potentials and a fit to DFT's volumes"}, "ground_state": {"method": "r²SCAN", "program": "our DFT code", "energy_above_hull_meV_per_atom": 22, "band_gap_eV": 0.72, "band_gap_with_spin_orbit_eV": 0.71, "magnetic_order": "antiferromagnetic", "kind_of_order_is_decided_in_this_method": false}, "notes_on_the_results": {"notes": ["HSE06 with spin–orbit coupling isn't set up here for magnets. The change that the coupling makes in r²SCAN would leave a gap of 2.17 eV, but what it does to this partly filled shell there needn't hold in HSE06.", "The remaining notes are on the crystal's structure and ground state.", "The crystal's relaxation began in space group I4 with 10 atoms in the primitive cell, and didn't keep that symmetry.", "The crystal lies 22 meV per atom above another structure of this formula, one built by analogy with a form of K₄UO₅, in space group P-1.", "The magnetic order is undecided, since the lowest states are too close to rank with confidence."]}, "run_times": {"this_property": ["Our DFT code, HSE06 single point with band energies (20 atoms, 12 k-points, bands at 3 k-points, spin-polarised): 22 min on 32 vCPUs (Intel Xeon).", "Our DFT code, PBEsol+U single point, 2 runs (20 atoms, 6 k-points, spin-polarised): 50 to 73 s each on 4 vCPUs (Intel Xeon).", "Our DFT code, PBEsol+U search for the lowest filling of the orbitals (20 atoms, 6 k-points, spin-polarised, light settings): 2.9 min on 4 vCPUs (Intel Xeon).", "Our DFT code, HSE06 single point (20 atoms, 12 k-points, spin-polarised): 11 min on 32 vCPUs (Intel Xeon).", "Together these used 18 vCPU-hours."]}}